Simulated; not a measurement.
{"formula": "LaMgPd2", "space_group": "Pmmn", "property": "plasma frequency and Fermi velocity", "method": {"name": "r²SCAN", "program": "The DFT code and BoltzTraP2 26.3.1", "known_error": "In our tests on 28 metals, its plasma frequencies missed the measured ones by 13% in the median and were mostly too high, most of all in the magnets Fe and FeSn, at 1.7 and 2.6 times the measured."}, "notes": ["BoltzTraP2 interpolated the bands from 520 irreducible k-points. The sums over the Fermi surface are at 300 K, without spin–orbit coupling. The plasma frequency is Drude's, unscreened. All electrons are taken to have one mean free path λ, which isn't calculated. Correlations that make electrons heavier are left out."], "caution": "The crystal's structure or ground state is in some doubt; see the notes after the results.", "values": {"plasma_frequency_eV": 4.05, "rms_fermi_velocity_1e5_m_per_s": 5.72, "resistivity_times_mean_free_path_1e-16_ohm_m2": 18.1, "lowest_plasma_frequency_eV": 1.98, "highest_plasma_frequency_eV": 4.97, "resistivity_times_mean_free_path_along_best_axis_1e-16_ohm_m2": 12.5, "resistivity_times_mean_free_path_along_worst_axis_1e-16_ohm_m2": 72.9}, "structure": {"origin_choice": 2, "cell": {"a": 4.537, "b": 6.956, "c": 5.54}, "sites": [["La", "2a", 0.25, 0.25, 0.1697], ["Mg", "2b", 0.25, 0.75, 0.3414], ["Pd", "4e", 0.25, 0.0426, 0.6649]], "relaxed_in": "r²SCAN", "starting_structure": "a calculated one from the Alexandria database"}, "ground_state": {"method": "r²SCAN", "program": "dft", "energy_above_hull_meV_per_atom": 39, "magnetic_order": "none"}, "notes_on_the_results": {"notes": ["The plasma frequency is 4.97 eV along a, 4.54 along b and 1.98 along c, with a root mean square of 4.05. On their own k-mesh, these sums have 0.42 states per eV and atom at the Fermi level.", "The resistivity times λ is 12.5 × 10⁻¹⁶ Ω m² along a, 13.9 along b and 72.9 along c, with a harmonic mean of 18.1.", "The remaining notes are on the crystal's structure and ground state.", "Another structure of this formula, one from Alexandria in space group R-3m, lies 16 meV per atom below the crystal."]}, "run_times": {"this_property": ["r²SCAN single point with band energies (8 atoms, 240 k-points, bands at 84 k-points): 23 s on 4 vCPUs (Intel Xeon).", "r²SCAN single point with band energies, 4 runs (8 atoms, 240 k-points): from 10 s (bands at 320 k-points) to 15 s (bands at 520 k-points) on 16 vCPUs (Intel Xeon), summing to 54 s.", "BoltzTraP2, band interpolation and Boltzmann transport, 3 runs (8 atoms, 5 bands): from 5 s (520 irreducible k-points) to 6 s (210 irreducible k-points) on 4 vCPUs (AMD EPYC), summing to 17 s.", "Together these used 17 vCPU-minutes."]}}